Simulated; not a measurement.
{"formula": "Ti4IrSb2", "space_group": "I4/mcm", "property": "magnetic ground state among collinear orders", "method": {"name": "r²SCAN", "program": "dft", "known_error": "On metals with no moment on V to Ni or in an f shell in our tests, it told rightly whether a magnet has a net moment or is an antiferromagnet in 4 of 7, gave moments to 7 of 18 that have no magnetic order, and made weak magnets' moments several times too large. Its competing phases and elements may have used any of our builds. Put on one zero, their energies agreed within 0.13 meV per atom in nine of ten, but about one magnetic run in fifty ended in another state."}, "notes": ["The moments are spins alone, and a site's is that within a sphere whose radius is about 0.4 of its atom's shortest bond.", "The values with spin–orbit coupling rest on a further run, with no atom moved and the spins started along c. All the others leave it out."], "caution": "Some of these results are doubtful; see the notes after them.", "structure": {"cell": {"a": 10.391, "c": 5.089}, "sites": [["Ti", "16k", 0.0833, 0.2067, 0], ["Ir", "4a", 0, 0, 0.25], ["Sb", "8h", 0.1458, 0.6458, 0]], "relaxed_in": "r²SCAN", "starting_structure": "a calculated one, made by putting other elements into a structure from the Materials Project or the Crystallography Open Database and relaxing it with the learned potential PET-OMat"}, "values": {"magnetic_order": "antiferromagnetic", "kind_of_order_is_decided_in_this_method": true, "net_moment_μB_per_formula_unit": 0.0, "site_moments_μB": {"Ti": [0.44, -0.44]}, "with_spin_orbit": {"sizes_of_spin_moments_μB": {"Ti": 0.45}}, "without_it_on_the_same_k_points": {"sizes_of_spin_moments_μB": {"Ti": 0.45}}, "list_of_orders": [{"order": "the ground state's order (spins opposed in none of the Ti–Ti pairs at 3.09 Å, all at 3.14 Å and all at 4.40 Å)", "energy_meV_per_magnetic_atom": -3.7}, {"order": "spins opposed in none of the Ti–Ti pairs at 3.09 Å and all at 4.40 Å (0.5 μB on only half of the Ti)", "energy_meV_per_magnetic_atom": 0.0}, {"order": "parallel spins (0.6 μB on Ti)", "energy_meV_per_magnetic_atom": 0}, {"order": "spins opposed in 1/6 of the Ti–Ti pairs at 3.09 Å, half at 3.14 Å and all at 4.40 Å", "energy_meV_per_magnetic_atom": 1.3}, {"order": "spins opposed in all of the Ti–Ti pairs at 3.09 Å, none at 3.14 Å and all at 4.40 Å (0.3 μB on Ti)", "energy_meV_per_magnetic_atom": 6.6}]}, "ground_state": {"method": "r²SCAN", "program": "dft", "energy_above_hull_meV_per_atom": 55}, "notes_on_the_results": {"notes": ["By their coarse meshes of k-points, the list's energies can be several meV off.", "Spins are parallel out to 3.08 Å, and opposed in all of the Ti–Ti pairs at 3.13 Å and in all at 3.27 Å. DFT often gives a metal weak moments that the real one lacks, so this one's may not be real.", "This is the lowest state found from 32 collinear starts. The list's distances and energies, per Ti, are from rougher runs with fewer k-points, on the structure relaxed from parallel spins. With the two compared states relaxed and with the full k-points, this state lies 5.5 meV per Ti below parallel spins. The list leaves out further states, from +7.6 up."]}}